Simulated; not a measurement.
{"formula": "Ti3MoC4", "space_group": "R-3m", "property": "surface energy and work function", "of": {"face": "(0 0 0 1)", "termination": "half a plane of Mo, with C at 1.26 Å beneath it as cut"}, "method": {"name": "r²SCAN on a slab", "program": "dft", "known_error": "In our r²SCAN tests, work functions were 0.2 eV too low on average and up to 0.7 (37 faces of 16 crystals), and five elements' mean surface energies within 21% of measurement; compounds' are untested."}, "notes": ["The surface stress is rough: in our test on one face of a metal, it went from 0.8 to 1.9 N/m with the mesh and the thickness.", "The cut leaves half of one plane on each side, and a face that ends in a whole plane can have very different values.", "The cut breaks 37.1 Mo–C (2.17 Å), 37.1 Ti–Mo (3.08 Å) and 24.7 Mo–Mo (3.06 Å) bonds per nm², for the two new faces together.", "The slab is bare and stoichiometric. A learned potential (PET-OMat) chose its cut and starting positions, from which r²SCAN relaxed it. A reconstruction may have been missed, and no other thickness was tried."], "caution": "The crystal's structure or ground state is in some doubt; see the notes after the results.", "structure": {"cell": {"a": 3.056, "c": 30.126}, "sites": [["Ti", "3a", 0, 0, 0], ["Ti", "6c", 0, 0, 0.2504], ["Mo", "3b", 0, 0, 0.5], ["C", "6c", 0, 0, 0.1247], ["C", "6c", 0, 0, 0.375]], "relaxed_in": "r²SCAN", "starting_structure": "a calculated one, made by putting other elements into a structure from the Materials Project or the Crystallography Open Database and relaxing it with the learned potential PET-OMat", "slab": {"atoms": 32, "thickness_A": 20.1, "surface_cell": {"a": 3.06, "b": 5.29, "gamma": 90.0}}}, "values": {"surface_energy_J_per_m2": 3.51, "work_function_eV": 3.26, "tensile_surface_stress_averaged_over_directions_N_per_m": 0.4, "outer_atoms_move_out_from_slab_middle_A": {"Mo": -0.29}}, "ground_state": {"method": "r²SCAN", "program": "dft", "energy_above_hull_meV_per_atom": 62, "magnetic_order": "none"}, "notes_on_the_results": {"notes": ["The remaining notes are on the crystal's structure and ground state.", "Another structure of this formula, one from Alexandria in space group I4/mmm, lies 20 meV per atom below the crystal."]}, "run_times": {"this_property": ["The learned potential PET-OMat, first guess at the structure, which DFT may not use (8 atoms): 12 s on 4 vCPUs (Intel Xeon).", "The learned potential PET-OMat, screening and relaxations of candidate slabs, 3 runs (at most 112 atoms): from 28 s (1 face) to 1.9 min (13 faces) on 16 vCPUs, summing to 3.0 min.", "r²SCAN relaxation in a fixed cell (40 atoms, 36 k-points, cell with vacuum, 6 steps): 4 s on one H100 GPU.", "r²SCAN single point, 2 runs: 42 s (8 atoms, 2,700 k-points) and 2.5 min (40 atoms, 90 k-points, cell with vacuum) on 4 vCPUs.", "r²SCAN relaxation in a fixed cell, 2 runs (32 atoms, cell with vacuum, 5 steps): 25 s (84 k-points) and 30 s (48 k-points) on 16 vCPUs (AMD EPYC).", "r²SCAN single point, 4 runs: from 23 s (8 atoms, 2,700 k-points) to 43 s (16 atoms, 1,386 k-points) on 16 vCPUs (AMD EPYC), summing to 2.3 min.", "Together these used 1.9 vCPU-hours and 4 s of an H100.", "These runs were for 3 cuts of its faces together."]}}